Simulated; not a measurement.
{"formula": "NaPbInTe3", "space_group": "P2_1/m", "property": "Bader charges", "method": {"name": "r²SCAN+rVV10, with Bader's analysis of the density", "program": "our DFT code", "known_error": "In our tests on over 100 crystals, our DFT code's and VASP's mean charges of an element differed by 0.01 e in the median, and by about 0.3 e at most, in perchlorates, where our DFT code's match a calculation with all the electrons."}, "notes": ["Sites are numbered by element in the order of the structure's list, and are given only where an element's atoms differ by 0.05 e or more.", "A Bader charge is not an oxidation state: in a salt it's usually smaller, and in an alloy it also counts how the atoms share the space.", "Our own script averages the atoms' charges, and gives any maximum of the density on a bond between two like atoms of a non-metal or metalloid to those atoms.", "The values leave out spin–orbit coupling.", "The remaining notes are on the crystal's structure and ground state.", "Without spin–orbit coupling, the gap in r²SCAN+rVV10 of a compound of Pb, Bi or Po can be far wider than the real one, as it is in PbTe and Bi₂Te₃."], "values": {"mean_charges_e": {"Na": 0.85, "Pb": 0.72, "In": 0.8, "Te": -0.79}, "charges_of_unlike_sites_e": {"Te1": -0.86, "Te2": -0.91, "Te3": -0.6}, "mean_basin_volumes_Å3": {"Na": 11.0, "Pb": 28.0, "In": 23.7, "Te": 49.2}}, "structure": {"cell": {"a": 9.071, "b": 4.526, "c": 11.304, "beta": 105.11}, "sites": [["Na", "2e", 0.2088, 0.25, 0.1632], ["Pb", "2e", 0.6682, 0.25, 0.1103], ["In", "2e", 0.0777, 0.25, 0.6313], ["Te", "2e", 0.0474, 0.25, 0.8638], ["Te", "2e", 0.549, 0.25, 0.8334], ["Te", "2e", 0.7821, 0.25, 0.4531]], "relaxed_in": "r²SCAN+rVV10", "starting_structure": "a calculated one from the Alexandria database"}, "ground_state": {"method": "r²SCAN+rVV10", "program": "our DFT code", "energy_above_hull_meV_per_atom": 76, "magnetic_order": "none"}, "notes_on_the_results": {"notes": ["The basins leave out 6% of the cell, where the density is under 0.001 electrons per bohr³."]}, "run_times": {"this_property": ["Our DFT code, r²SCAN+rVV10 single point with Bader charges (12 atoms, 84 k-points): 17 s on 16 vCPUs (Intel Xeon)."]}}